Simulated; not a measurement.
{"formula": "K2LiFeCl6", "space_group": "Fm-3m", "property": "band gap", "method": {"name": "HSE06, without phonons or spin–orbit coupling", "program": "dft", "known_error": "In our tests on 44 magnetic insulators of 3d metals, HSE06 missed the measured gap, mostly an edge of absorption, by 0.7 eV on average, and was usually too wide."}, "notes": ["Whether the gap is direct is judged in the zone of the magnetic cell, which is twice as large as the crystal's primitive cell and folds its bands.", "Excitations within a partly filled d shell can absorb light far below this gap.", "The remaining notes are on the crystal's structure and ground state.", "r²SCAN+U can choose the wrong magnetic order, or give one to a crystal that really has none."], "structure": {"cell": {"a": 9.844}, "sites": [["K", "8c", 0.25, 0.25, 0.25], ["Li", "4a", 0, 0, 0], ["Fe", "4b", 0.5, 0.5, 0.5], ["Cl", "24e", 0.2573, 0, 0]], "relaxed_in": "r²SCAN+U (U = 2.5 eV on Fe)", "starting_structure": "a calculated one from the Open Quantum Materials Database"}, "values": {"band_gap_eV": 2.88, "gap_type": "direct", "least_direct_gap_eV": 2.88, "sizes_of_the_largest_moments_within_atomic_spheres_μB": {"Fe": 4.12}}, "ground_state": {"method": "r²SCAN+U", "program": "dft", "energy_above_hull_meV_per_atom": 9, "band_gap_eV": 2.13, "magnetic_order": "antiferromagnetic"}, "notes_on_the_results": {"notes": ["The remaining notes are on the crystal's structure and ground state.", "Another structure of this formula, one from our own calculations in space group P2_1/c, lies 6 meV per atom below the crystal."]}, "run_times": {"this_property": ["HSE06 single point with band energies (20 atoms, 3×3×3 k-mesh, bands at 5 k-points, spin-polarised): 67 s on 16 vCPUs (Intel Xeon)."]}}